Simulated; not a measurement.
{"property": "migration barrier of a dopant or an impurity", "host": "GeO2", "host_structure": "α-quartz", "guest": "C", "defect": "interstitial C", "charge": 0, "unpaired_electrons": 0, "choice_of_charge": "A rough first look in r²SCAN tried the charges +4, +2, 0 and −2. This one was taken as the lowest of those over part of the gap. It needn't be the stable one at a given Fermi level.", "definition": "The highest point of the lowest path that was found on which the guest can travel without end in at least one direction, counted from the defect's lowest form (a form is a relaxed local minimum), at a fixed charge and spin. As for diffusion in equilibrium, the path needn't pass through that form, though a guest that starts there has to get out of it first. The guest may take a host atom's site while that atom stays beside it (within 3.3 Å for the lowest form, unless the path has a lower one, and about 4.7 Å on the way, or 0.3 Å more in the larger cell). It leaves out the energy to form the defect, and any trapping at others.", "method": "Plane-wave PAW DFT in our DFT code, on the host's r²SCAN lattice, with the supercell fixed and all atoms free. Forms were relaxed from many starts and joined by climbing-image elastic bands, in r²SCAN at 420 eV, in 72 sites with one mean-value k-point. The search then went on from its low forms and hops in 243 sites with the Γ point. In all it took 224 relaxations and 211 bands in r²SCAN. r²SCAN's barrier is from single points on the deciding structures, at 520 eV with one mean-value k-point. HSE06's adds to each of those the change from r²SCAN to HSE06 in the 72-site cell, where both relaxed the forms and the bands. HSE06 had no search of its own. The barrier has no spin polarisation. Single points at 420 eV, with the searches' k-points, then tested the lowest form and the highest saddle against r²SCAN's triplet and, if that lay under 2.5 eV above, against a start with opposite spins. Warnings about magnetism can come from those. There is no zero-point, thermal, spin–orbit or added dispersion term.", "known_errors": "Against measured barriers of interstitials, r²SCAN missed 13 in covalent semiconductors, mostly silicon, by 0.11 eV on average (at worst 0.75 too low); 5 of H, Li and He in TiO₂, SnO₂ and In₂O₃ by 0.42 eV on average (at worst 1.15 too low); and 10 loosely measured ones, most in nitrides, by 0.43 eV on average (at worst 1.15 too low). HSE06 did about as well. None was of a halogen or in HfO₂, ZrO₂ or Al₂O₃, and a measured barrier can include trapping or be along a harder direction. The search can miss a lower form or path. A second one, with other random starts and twice the effort, moved 3 of 97 barriers by over 0.1 eV. VASP, on the same structures, came within 0.02 eV of 18 r²SCAN barriers of closed-shell defects in hosts with a gap, on average, and 0.11 at worst.", "migration_barrier_eV": {"r2SCAN": 2.72, "HSE06": 2.77}, "r2SCAN_barrier_is_for_travel": "along [0 0 1]", "directions": {"about": "These are r²SCAN's as relaxed, and those by extent count from form A. Directions and planes are in the conventional cell, and stand for their equivalents, which together may span more dimensions than one path does. All but the lowest had a lighter search, and so are upper bounds.", "r2SCAN_barriers_by_extent_of_travel_eV": {"along [0 0 1]": 2.72, "in all three dimensions": 2.89}}, "path": {"about": "Structures and energies here are r²SCAN's as relaxed, before the final single points, and energies count from form A. A letter stands for all of a form's copies by symmetry, and a hop may be taken either way. Up to five of the lowest forms are listed, with those on the path. Other atoms than those named may lie well off their sites.", "forms": {"A": {"r2SCAN_energy_eV": 0.0, "is": "C on a site of O, with a displaced O atom 1.2 Å from it. Nearest to the guest are 1 O at 1.20 Å and 2 Ge at 1.96 to 1.97 Å."}, "B": {"r2SCAN_energy_eV": 0.28, "is": "C 0.4 Å from a site of O, with a displaced O atom 1.2 Å from it. Nearest to the guest are 1 O at 1.21 Å and 2 Ge at 1.96 to 1.97 Å."}, "C": {"r2SCAN_energy_eV": 0.3, "is": "C on a site of O, with a displaced O atom 1.2 Å from it. Nearest to the guest are 2 O at 1.22 to 1.30 Å and 1 Ge at 1.94 Å."}, "D": {"r2SCAN_energy_eV": 0.42, "is": "C 0.6 Å from a site of O, with a displaced O atom 1.2 Å from it. Nearest to the guest are 2 O at 1.20 to 1.32 Å and 1 Ge at 1.95 Å."}, "E": {"r2SCAN_energy_eV": 0.48, "is": "C 0.4 Å from a site of O, with a displaced O atom 1.2 Å from it. Nearest to the guest are 2 O at 1.21 to 1.30 Å and 1 Ge at 1.95 Å."}, "F": {"r2SCAN_energy_eV": 0.64, "is": "C 0.8 Å from a site of O. Nearest to the guest are 2 O at 1.22 to 1.29 Å and 1 Ge at 1.95 Å."}, "G": {"r2SCAN_energy_eV": 1.84, "is": "C between the sites. Nearest to the guest are 1 O at 1.14 Å."}, "H": {"r2SCAN_energy_eV": 1.86, "is": "C 0.9 Å from a site of O, with a displaced O atom 1.2 Å from it. Nearest to the guest are 1 O at 1.24 Å and 1 Ge at 2.01 Å."}, "I": {"r2SCAN_energy_eV": 1.87, "is": "C between the sites, with a displaced O atom 1.1 Å from it. Nearest to the guest are 1 O at 1.13 Å."}, "J": {"r2SCAN_energy_eV": 1.89, "is": "C between the sites, with a displaced O atom 1.2 Å from it. Nearest to the guest are 2 O at 1.21 to 1.36 Å and 1 Ge at 2.03 Å."}, "K": {"r2SCAN_energy_eV": 1.93, "is": "C between the sites, with a displaced O atom 1.1 Å from it. Nearest to the guest are 1 O at 1.14 Å."}, "L": {"r2SCAN_energy_eV": 2.4, "is": "C between the sites. Nearest to the guest are 2 O at 1.39 Å and 2 Ge at 2.07 to 2.08 Å."}}, "hops": [{"hop": 1, "between": ["A", "H"], "largest_moves": "O by 1.1 Å and C by 0.9 Å", "r2SCAN_energies_along_it_eV": [0.0, 0.1, 1.07, 2.32, 2.23, 2.18, 2.18, 2.11, 1.93, 1.86]}, {"hop": 2, "between": ["H", "L"], "largest_moves": "O by 1.2 Å, O by 1.1 Å and C by 1.0 Å", "r2SCAN_energies_along_it_eV": [1.86, 1.96, 2.26, 2.66, 2.46, 2.4]}, {"hop": 3, "between": ["I", "A"], "largest_moves": "C by 1.3 Å", "r2SCAN_energies_along_it_eV": [1.87, 1.91, 1.96, 2.17, 0.8, 0.11, 0.0]}, {"hop": 4, "between": ["K", "I"], "largest_moves": "C by 1.1 Å", "r2SCAN_energies_along_it_eV": [1.93, 1.96, 1.99, 1.95, 1.91, 1.87]}, {"hop": 5, "between": ["G", "K"], "largest_moves": "C by 1.0 Å", "r2SCAN_energies_along_it_eV": [1.84, 1.91, 1.97, 1.94, 1.93]}, {"hop": 6, "between": ["G", "F"], "largest_moves": "C by 1.4 Å", "r2SCAN_energies_along_it_eV": [1.84, 1.85, 2.54, 1.24, 0.75, 0.64]}, {"hop": 7, "between": ["C", "F"], "largest_moves": "O by 1.3 Å, O by 1.2 Å and C by 1.0 Å", "r2SCAN_energies_along_it_eV": [0.3, 0.34, 0.54, 0.76, 0.64]}, {"hop": 8, "between": ["C", "J"], "largest_moves": "O by 2.2 Å, Ge by 2.1 Å, C by 1.4 Å and O by 1.1 Å", "r2SCAN_energies_along_it_eV": [0.3, 0.47, 0.69, 0.65, 0.87, 1.25, 1.47, 2.11, 2.72, 2.1, 1.89], "is_the_highest": true}, {"hop": 9, "between": ["J", "A"], "largest_moves": "Ge by 1.3 Å, O by 1.1 Å and C by 1.1 Å", "r2SCAN_energies_along_it_eV": [1.89, 1.93, 2.27, 0.94, 0.18, 0.0]}], "a_sequence_of_hops_that_repeats": [1, 2, 2, 1, 3, 4, 5, 6, 7, 8, 9], "at_the_highest_saddle": "Nearest to the guest are 2 O at 1.21 to 1.35 Å and 1 Ge at 2.04 Å."}, "r2SCAN_as_relaxed_by_sites_in_the_supercell_eV": {"72": 2.86, "243": 2.72, "72, for the larger cell's form and saddle": 2.89}, "structures": {"about": "The cells are the host's r²SCAN ones. The atoms are those within 4.5 Å of the guest, in Å from it, as r²SCAN relaxed them. The saddle needn't lie beside the lowest form.", "space_group": "P3_121 (152)", "conventional_cell_ang": [[4.986, 0.0, 0.0], [-2.493, 4.318, 0.0], [0.0, 0.0, 5.677]], "supercell_ang": [[-7.48, 12.955, 0.0], [-7.48, -12.955, 0.0], [0.0, 8.637, 17.032]], "lowest_form": ["C 0.00 0.00 0.00", "O 0.48 1.07 0.27", "Ge -1.76 -0.45 0.75", "Ge 1.04 -0.94 -1.38", "O -2.51 -1.15 -0.67", "O -2.41 1.11 1.19", "O 0.92 0.13 -2.77", "O 2.67 -1.06 -0.74", "O 0.80 0.26 2.99", "O 0.48 -2.51 -1.89", "O -1.89 -1.52 2.13", "O 0.21 -3.11 1.14", "O -2.17 1.97 -1.72", "O 2.95 1.19 1.24", "O 0.06 3.42 -0.74", "Ge 1.84 1.60 2.54", "Ge 3.47 -0.37 0.66", "O 0.87 2.99 2.11", "O 2.79 1.96 -1.75", "Ge -0.76 -2.78 2.57", "Ge 1.86 1.54 -3.18", "Ge -1.61 3.54 -1.21", "O 3.26 -1.45 2.03", "Ge 0.93 3.99 0.67", "O -1.66 -1.45 -3.60", "Ge -0.67 -2.83 -3.18", "Ge -4.13 -0.85 -1.23"], "highest_saddle": ["C 0.00 0.00 0.00", "O -0.02 -0.92 0.79", "O 0.19 -0.13 -1.33", "Ge 0.06 1.78 0.99", "Ge -2.55 -0.02 -0.62", "O 2.46 -1.33 -0.06", "Ge 0.14 -1.75 -2.21", "O 1.66 1.72 1.73", "O 2.43 1.38 -1.00", "O -0.27 3.08 -0.13", "O -0.26 -2.99 -1.07", "O -0.92 2.15 2.42", "Ge 3.44 0.03 -0.55", "O -1.21 -2.84 1.93", "O 1.49 -1.90 2.73", "Ge 2.41 -2.40 1.33", "O -3.44 -1.30 0.28", "O 1.73 -1.70 -2.90", "Ge -0.20 -2.10 3.15", "O -0.79 -0.55 3.67", "O -1.17 2.44 -2.79", "O -3.59 1.29 -1.30", "Ge -2.85 -2.46 1.47", "Ge 2.40 2.43 -2.40", "O -0.92 -2.01 -3.57", "O -3.51 1.70 1.68", "O 1.42 1.79 -3.70", "O 1.80 -3.93 0.78", "Ge 0.76 -4.32 -0.56"]}, "warnings_in_any_run_including_those_set_aside": {"cutoff_below_recommended": "The cutoff of 420 eV is below the recommended 500 eV.", "neb_end_point": "The last end point is at least 0.265 eV higher than another geometry on the same side of the energy maximum, so the barrier from this end point is underestimated.", "barrier_in_doubt": "The path is highest at an end point, so it has no barrier, to the accuracy of force_tolerance.", "lost_moment": "An atom or the cell lost its initial magnetic moment."}, "run_times": ["a first look at one charge, with several r²SCAN relaxations side by side, in our DFT code (73 atoms): 232 s on 16 vCPUs (AMD EPYC).", "a stretch of the search, which is many r²SCAN relaxations and elastic bands, in our DFT code, 8 runs (73 to 244 atoms): 1,097 to 6,333 s each on 16 vCPUs (AMD EPYC).", "r²SCAN single point, in our DFT code, 2 runs (73 atoms): 15 to 16 s each on 16 vCPUs (AMD EPYC).", "r²SCAN single point, at the higher cutoff and on the finer mesh, in our DFT code, 8 runs (244 atoms): 70 to 81 s each on 16 vCPUs (AMD EPYC).", "relaxations in r²SCAN and then in HSE06, in our DFT code (73 atoms): 64 s on 16 vCPUs (AMD EPYC).", "elastic bands in r²SCAN and then in HSE06, with their ends' relaxations, in our DFT code, 7 runs (73 atoms): 358 to 879 s each on 16 vCPUs (AMD EPYC).", "HSE06 single point, in our DFT code (73 atoms): 45 s on 16 vCPUs (AMD EPYC).", "r²SCAN single points that test a closed shell against spin-polarised states, in our DFT code (244 atoms): 320 s on 16 vCPUs (AMD EPYC).", "r²SCAN and HSE06 single points that test a closed shell against spin-polarised states, in our DFT code, 2 runs (73 atoms): 244 to 246 s each on 16 vCPUs (AMD EPYC)."]}